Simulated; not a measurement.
{"formula": "CuInAl4S8", "space_group": "R3m", "property": "band gap under pressure", "method": {"name": "r²SCAN, from cells of slightly less and more volume with the shape and atoms relaxed, at 0 K", "program": "dft", "known_error": "In our tests of r²SCAN on nine mostly stiff crystals without moments, the gap's dE/d ln V was on average 1.0 eV from the measured one and its dE/dP 7 meV per GPa, though a soft crystal's error per GPa can be many times that."}, "notes": ["The remaining notes are on the crystal's structure and ground state.", "r²SCAN puts Cu's and Ag's filled d levels too high, so such a compound's gap is typically 0.6 to 1.1 eV too narrow, and can close."], "caution": "Some of these results are doubtful; see the notes after them.", "values": {"gap_slope_with_pressure_meV_per_GPa": 10.2, "gap_slope_with_log_volume_eV": -0.94, "least_direct_gap_slope_with_log_volume_eV": -0.9, "hydrostatic_bulk_modulus_GPa": 91.8}, "structure": {"cell": {"a": 7.128, "c": 17.661}, "sites": [["Cu", "3a", 0, 0, 0], ["In", "3a", 0, 0, 0.3699], ["Al", "3a", 0, 0, 0.7504], ["Al", "9b", 0.1571, 0.8429, 0.21], ["S", "3a", 0, 0, 0.1311], ["S", "3a", 0, 0, 0.6179], ["S", "9b", 0.1605, 0.8395, 0.4658], ["S", "9b", 0.1705, 0.8295, 0.9499]], "relaxed_in": "r²SCAN", "starting_structure": "a calculated one from the Materials Project"}, "ground_state": {"method": "r²SCAN", "program": "dft", "energy_above_hull_meV_per_atom": 29, "band_gap_eV": 1.32, "magnetic_order": "none"}, "notes_on_the_results": {"notes": ["With 2% less and more volume (steps of 0.02 in ln V), and the shape and atoms relaxed, the pressure changes by +1.92 and −1.75 GPa, which is a bulk modulus of 91.8 GPa. Each 1% of volume changes a by 0.34% and c by 0.31%.", "The r²SCAN gap changes by +18 meV when squeezed and by −20 meV when stretched, so dE/d ln V is −0.94 eV and dE/dP is 10.2 meV per GPa.", "The least direct gap changes by +17 meV when squeezed and by −19 meV when stretched, so its dE/d ln V is −0.90 eV and its dE/dP is 9.8 meV per GPa.", "A slope of under 1 eV in the volume is within the method's error, so even its sign is unsure."]}, "run_times": {"this_property": ["r²SCAN relaxation in a fixed cell, 5 runs (14 atoms, 196 k-points): from 11 s (3 steps) to 27 s (6 steps) on 16 vCPUs (AMD EPYC), summing to 83 s.", "r²SCAN single point with band energies, 3 runs (14 atoms, 50 k-points, bands at 15 k-points): 11 to 12 s each on 4 vCPUs (AMD EPYC), summing to 35 s.", "Together these used 24 vCPU-minutes."]}}